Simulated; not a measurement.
{"formula": "Bi2WO6", "space_group": "C2/m", "property": "Seebeck coefficient against doping and temperature", "of": {"carriers": "electrons"}, "method": {"name": "Boltzmann equation at a constant relaxation time, on HSE06's bands with spin–orbit coupling, as our own script fitted them to its levels and r²SCAN's", "program": "The DFT code and BoltzTraP2 26.3.1", "known_error": "In our only tests with gaps over 1 eV in r²SCAN, on three oxides and TiCoSb, whose gaps reach 2.2 eV, it fell short of all 14 measured coefficients, typically by a third. Our checks add no k-points between the lines that a note describes, so a value can occasionally be off by several times what they show, above all where many bands cross near an edge, as in a supercell."}, "notes": ["Each mass is that of one parabolic band with as many electrons and the same conductivity or Seebeck coefficient.", "The values without an axis are for grains of all orientations side by side. In so low a symmetry the axes are the conductivity's principal ones, which are found anew at each doping and temperature.", "While one sign of carrier conducts, the coefficient depends on how the relaxation time changes with energy, and not on its length. The second set of values has scattering in proportion to the density of states, which in doped crystals missed measurements by more, nearly always falling short, and sometimes had the wrong sign.", "The highest power factor is sought among the dopings of 10¹⁷ to 10²¹ per cm³ that give the coefficient the carriers' own sign, and leave the Fermi level within 0.5 eV of the gap.", "Doping only moves the Fermi level in the static crystal's bands, which is crude at 10²¹ per cm³. Phonon drag and polarons are left out, and whether the crystal can be so doped or so heated isn't calculated.", "The remaining notes are on the crystal's structure and ground state.", "A real form can lie above another if it is made at high pressure or temperature. DFT can also misrank two forms, as r²SCAN puts rutile above anatase, and hcp Co above bcc.", "With spin–orbit coupling a gap in r²SCAN is usually too narrow, so it needn't be nearer the real one than the gap without."], "caution": "The crystal's structure or ground state is in some doubt; see the notes after the results.", "values": {"net_doping_per_cm3": [1e+18, 1e+19, 1e+20, 1e+21], "seebeck_coefficient_microvolt_per_K": {"300 K": [-670, -472, -276, -88], "600 K": [-726, -528, -329, -128], "900 K": [-757, -558, -360, -161]}, "seebeck_coefficient_with_scattering_by_density_of_states_microvolt_per_K": {"300 K": [-613, -418, -241, -111], "600 K": [-725, -527, -331, -135], "900 K": [-752, -554, -356, -151]}, "seebeck_coefficient_by_axis_microvolt_per_K": {"best conducting": {"300 K": [-692, -493, -298, -104], "600 K": [-748, -550, -351, -148], "900 K": [-778, -579, -380, -179]}, "second": {"300 K": [-632, -434, -238, -48], "600 K": [-677, -479, -280, -77], "900 K": [-701, -502, -303, -102]}, "third": {"300 K": [-680, -482, -286, -73], "600 K": [-710, -511, -311, -85], "900 K": [-720, -521, -321, -101]}}, "conductivity_over_relaxation_time_1e18_per_ohm_m_s": {"300 K": [0.012, 0.12, 1.2, 11], "600 K": [0.011, 0.11, 1.1, 10], "900 K": [0.01, 0.1, 1.0, 10]}, "conductivity_over_relaxation_time_by_axis_1e18_per_ohm_m_s": {"best conducting": {"300 K": [0.019, 0.19, 1.9, 21], "600 K": [0.021, 0.21, 2.1, 22], "900 K": [0.022, 0.22, 2.2, 23]}, "second": {"300 K": [0.012, 0.12, 1.1, 7.2], "600 K": [0.0079, 0.078, 0.76, 5.5], "900 K": [0.0058, 0.058, 0.57, 4.4]}, "third": {"300 K": [0.0046, 0.046, 0.45, 4.3], "600 K": [0.0041, 0.041, 0.41, 3.5], "900 K": [0.0035, 0.034, 0.34, 2.7]}}, "fermi_level_above_the_conduction_band_bottom_eV": {"300 K": [-0.13, -0.07, -0.01, 0.09], "600 K": [-0.32, -0.2, -0.08, 0.08], "900 K": [-0.52, -0.34, -0.16, 0.06]}, "conductivity_mass_in_electron_masses": {"300 K": [2.3, 2.4, 2.4, 2.6], "600 K": [2.6, 2.6, 2.6, 2.7], "900 K": [2.7, 2.7, 2.7, 2.8]}, "seebeck_mass_in_electron_masses": {"300 K": [3.9, 3.9, 3.9, 3.1], "600 K": [3.0, 3.0, 3.0, 2.5], "900 K": [2.6, 2.6, 2.5, 2.3]}, "highest_power_factor_over_relaxation_time_1e10_W_per_m_K2_s": {"300 K": 12, "600 K": 19, "900 K": 26}, "doping_at_that_power_factor_per_cm3": {"300 K": 4e+20, "600 K": 6e+20, "900 K": 8e+20}, "seebeck_coefficient_at_that_power_factor_microvolt_per_K": {"300 K": -169, "600 K": -179, "900 K": -177}, "gap_of_these_bands_eV": 3.04}, "structure": {"cell": {"a": 16.205, "b": 3.809, "c": 8.247, "beta": 102.09}, "sites": [["Bi", "4i", 0.167, 0, 0.07], ["Bi", "4i", 0.1798, 0, 0.6034], ["W", "4i", 0.4967, 0, 0.2961], ["O", "4i", 0.0062, 0, 0.6851], ["O", "4i", 0.2318, 0, 0.3647], ["O", "4i", 0.2526, 0, 0.8819], ["O", "4i", 0.3917, 0, 0.1615], ["O", "4i", 0.4219, 0, 0.4898], ["O", "4i", 0.4289, 0, 0.8329]], "relaxed_in": "r²SCAN", "starting_structure": "a calculated one from the Materials Project"}, "ground_state": {"method": "r²SCAN", "program": "dft", "energy_above_hull_meV_per_atom": 22, "magnetic_order": "none"}, "notes_on_the_results": {"notes": ["The bands are r²SCAN's, corrected by a fit to HSE06's own levels at 39 k-points. Near the edges the fit misses a point that is left out of it by about 3 meV, on average.", "The bands have a gap of 3.04 eV, against a gap of 2.30 eV in r²SCAN with spin–orbit coupling.", "Within 0.3 eV of their bottom, the conduction bands have minima at the zone-boundary point k = (1, 0, 0) (one valley) and at the zone-boundary point k = (1, 0, −0.5) (one valley, 0.24 eV higher). Here k is in the reciprocal axes of the conventional cell. Valleys with a barrier of under 15 meV between them count as one. Where two bands cross, the interpolation can make the crossing look like a valley.", "The sums count the calculated bands' states within 1.2 eV of the band edges, with BoltzTraP2's limit on the Fermi function's argument (fd._FD_XMAX) set to 60. For the second set, our script finds the mean squared velocity at each energy in bins of 0.005 meV, on up to eight randomly shifted k-meshes.", "BoltzTraP2 interpolated the bands from 570 k-points that symmetry leaves distinct, and misses further points near the edges by about 1 meV. The crystal's lattice planes lie up to 8.1 Å apart, so each k-point near a band edge was put on a line of 16 across the zone, at right angles to those planes. As a check, the sums were repeated with lines of half as many, and with a Fourier series that is smoother from one line to the next, each time with other random shifts. That changes the given tables of Seebeck coefficients and conductivities by 1% or less, with a coefficient's size taken as at least 86 μV/K and at most 500.", "The remaining notes are on the crystal's structure and ground state.", "The crystal lies 22 meV per atom above another structure of this formula, a measured one (COD 2108252) in space group Pca2_1.", "Without spin–orbit coupling, a wide gap in r²SCAN of an oxide of Bi is typically within about 10% of the measured edge of absorption."]}, "run_times": {"this_property": ["r²SCAN+SOC single point with band energies, 10 runs (18 atoms, 36 k-points): from 9 s (bands at 9 k-points) to 2.5 min (bands at 88 k-points) on 16 vCPUs, summing to 8.4 min.", "Gaussian-process model of a hybrid's correction to the bands, 3 runs: 1 to 2 s each on 4 vCPUs (AMD EPYC), summing to 5 s.", "HSE06+SOC single point with band energies, 4 runs (18 atoms, 25 k-points, light settings): from 62 s to 1.8 min (both of those: bands at 9 k-points) on 32 vCPUs (AMD EPYC), summing to 5.2 min.", "BoltzTraP2, band interpolation and Boltzmann transport, 3 runs (18 atoms, 11 bands): from 15 s (290 irreducible k-points) to 19 s (570 irreducible k-points) on 4 vCPUs (AMD EPYC), summing to 51 s.", "BoltzTraP2, band interpolation and search for valleys (18 atoms, 11 bands, 223 irreducible k-points): 3 s on 4 vCPUs (AMD EPYC).", "Together these used 5.1 vCPU-hours."]}}